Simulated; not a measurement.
{"formula": "AsS5Cl", "space_group": "P1", "property": "spin–orbit splittings at the band edges", "method": {"name": "r²SCAN with spin–orbit coupling", "program": "dft", "known_error": "In our tests on 11 semiconductors with no atom heavier than tellurium, r²SCAN's split-off energies were typically 5% under the measured ones (in Carrier and Wei, arXiv:cond-mat/0403409), while its gaps are usually too narrow, and its spin splittings have had only one test against measurement (Sakano et al., arXiv:1205.3005)."}, "notes": ["The bands, and so the gap, were made self-consistent with spin–orbit coupling, with no atom moved.", "Coordinates of k are in the reciprocal axes of the conventional cell.", "The remaining notes are on the crystal's structure and ground state.", "The gap in r²SCAN+rVV10 is typically 20 to 30% too narrow, by our tests."], "caution": "The crystal's structure or ground state is in some doubt; see the notes after the results.", "values": {"r²SCAN_gap_without_the_coupling_eV": 2.22, "r²SCAN_gap_with_the_coupling_eV": 2.19, "valence_top_at": "near k = (0.42, 0.21, 0.02)", "conduction_bottom_at": "near k = (0.02, −0.46, 0.42)", "valence_spin_splitting_meV": 47, "conduction_spin_splitting_meV": 13, "conduction_spin_splitting_coefficient_α_eV_Å": 0.1}, "structure": {"cell": {"a": 4.901, "b": 6.178, "c": 6.682, "alpha": 96.63, "beta": 98.71, "gamma": 112.63}, "sites": [["As", "1a", 0, 0, 0], ["S", "1a", 0.1611, 0.6995, 0.9905], ["S", "1a", 0.1903, 0.6345, 0.5023], ["S", "1a", 0.24, -0.0195, 0.5116], ["S", "1a", 0.88, -0.0081, 0.3185], ["S", "1a", 0.9153, 0.5039, 0.7062], ["Cl", "1a", 0.4576, 0.2944, 0.0958]], "relaxed_in": "r²SCAN+rVV10", "starting_structure": "a calculated one from the Alexandria database"}, "ground_state": {"method": "r²SCAN+rVV10", "program": "dft", "energy_above_hull_meV_per_atom": 30, "magnetic_order": "none"}, "notes_on_the_results": {"notes": ["Without the coupling, neither edge is a threefold level that lies clear of the other bands, so no split-off energy is given.", "Spins at the valence edge: the band's two branches lie 47 meV apart, with their spins roughly along [3 2 1]. The edge is a valley away from the k-points at which time reversal makes them meet, so it has no linear coefficient. Of such points the band comes nearest to the edge at the zone-boundary point k = (0.5, −0.5, 0), 73 meV lower, near which its branches part by 2αk, with α of 0.13 eV Å roughly along [2 1 0], under 0.05 roughly along [1 −1 2], and next to nothing at right angles to both.", "Spins at the conduction edge: the band's two branches lie 13 meV apart. The edge lies 0.091 Å⁻¹ from the zone-boundary point k = (0, 0.5, −0.5), where time reversal makes them meet, and 4.0 meV lower than the band there. Near that point they part by 2αk, with a linear coefficient α of 0.10 eV Å roughly along [0 3 −1], 0.05 roughly along [0 1 3], and next to nothing at right angles to both. The spins mix Rashba's pattern with Dresselhaus's. Their component along any one axis makes up at most 78% of their squared length, with each direction of k weighted by its splitting squared. Rashba's pattern makes up 37% of the spins' squared length, with the same weights.", "The remaining notes are on the crystal's structure and ground state.", "The crystal's relaxation moved far from the starting structure."]}, "run_times": {"this_property": ["r²SCAN single point, 2 runs (7 atoms): 9 s (60 k-points) and 43 s (240 k-points) on 4 vCPUs (Intel Xeon).", "r²SCAN single point with band energies (7 atoms, 60 k-points, bands at 180 k-points): 10 s on 16 vCPUs (Intel Xeon).", "r²SCAN single point with band energies, 2 runs (7 atoms, 60 k-points): 13 s (bands at 59 k-points) and 23 s (bands at 45 k-points) on 4 vCPUs (Intel Xeon).", "r²SCAN+SOC single point with band energies (7 atoms, 60 k-points, with a search for the band edges over many further k-points): 31 s on 16 vCPUs (Intel Xeon).", "Together these used 17 vCPU-minutes."]}}